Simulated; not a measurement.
{"material": "amorphous Zr₆₇Ti₂₁Hf₁₂ oxide", "nominal_atomic_percent": {"Hf": 4.0, "O": 66.67, "Ti": 7.0, "Zr": 22.33}, "how_its_cells_were_made": "The learned potential PET-MAD-S 1.6 cooled 6 melts of about 100 atoms (starting temperature 3400 to 3900 K) at 75 to 240 K/ps, with its pressure corrected to DFT's, to 45% of their starting temperature, and then to 300 K in a few ps. VASP, in r²SCAN+rVV10 without spin, then relaxed each glass's atoms and volume at 0 K. Springs kept the hot anions from pairing. So fast a quench leaves more disorder than a real glass has, and the composition may really crystallise or unmix.", "cell": "Number 5 of 6. One cell's values scatter about the glass's.", "atoms_in_the_cell": {"Hf": 4, "O": 66, "Ti": 7, "Zr": 22}, "structure": {"method": "A learned potential's quench, last relaxed in r²SCAN+rVV10 by our DFT code.", "cubic_cell_side_angstrom": 10.504, "positions_angstrom": {"Hf": [[7.45, 0.08, 1.81], [10.03, 0.07, 3.91], [2.23, 9.65, 5.64], [4.92, 6.18, 0.73]], "O": [[3.89, 9.07, 4.6], [3.17, 1.85, 0.17], [6.09, 10.31, 5.16], [9.62, 1.57, 0.44], [6.05, 4.38, 7.69], [0.6, 0.73, 8.85], [7.94, 8.92, 6.96], [3.9, 5.9, 7.63], [3.9, 9.55, 10.09], [9.09, 6.65, 2.21], [9.59, 8.64, 9.09], [3.75, 4.46, 10.09], [9.29, 4.51, 8.18], [6.28, 6.67, 2.26], [9.77, 4.48, 0.44], [1.1, 5.97, 1.74], [5.97, 9.63, 2.69], [6.23, 1.31, 7.15], [1.33, 6.3, 4.23], [3.92, 2.17, 2.56], [3.59, 9.99, 7.42], [5.65, 7.27, 9.61], [3.89, 3.89, 6.1], [8.4, 1.34, 3.18], [1.49, 3.47, 1.59], [8.21, 6.63, 10.07], [10.31, 3.93, 3.71], [9.32, 8.55, 4.42], [6.17, 4.63, 0.16], [1.54, 0.08, 0.55], [6.09, 9.83, 8.63], [0.91, 0.79, 5.44], [5.27, 8.04, 7.0], [10.06, 6.87, 6.84], [7.88, 3.88, 2.39], [5.78, 2.17, 4.14], [8.74, 0.98, 8.23], [8.92, 5.9, 4.88], [7.45, 6.49, 7.5], [8.3, 3.32, 5.79], [1.29, 4.51, 6.41], [2.49, 3.73, 4.19], [3.29, 1.01, 5.18], [7.86, 9.95, 10.42], [0.54, 8.25, 1.07], [3.12, 6.88, 10.3], [7.88, 2.97, 9.51], [2.3, 7.72, 6.8], [4.24, 6.26, 4.75], [1.18, 9.2, 3.89], [6.38, 1.5, 0.89], [8.92, 0.5, 5.57], [6.25, 4.76, 4.72], [0.48, 9.41, 6.88], [2.89, 2.1, 7.75], [9.35, 9.76, 2.07], [0.07, 2.45, 7.0], [4.47, 4.62, 2.14], [6.8, 7.29, 4.89], [0.62, 1.4, 2.79], [1.82, 8.82, 9.14], [3.16, 10.33, 2.32], [5.19, 2.34, 9.28], [1.24, 3.58, 9.26], [3.9, 7.57, 2.08], [0.56, 6.39, 9.5]], "Ti": [[8.55, 7.65, 5.82], [9.76, 6.31, 0.46], [10.11, 0.56, 7.05], [2.25, 1.4, 1.79], [5.47, 9.97, 6.84], [1.32, 4.62, 3.11], [0.48, 7.85, 8.15]], "Zr": [[5.21, 7.84, 3.63], [0.19, 7.58, 3.09], [9.94, 2.71, 9.09], [7.63, 5.55, 3.35], [9.74, 4.62, 6.26], [6.91, 1.19, 9.21], [4.89, 2.95, 0.77], [5.77, 6.01, 6.39], [7.46, 4.9, 9.1], [4.58, 3.82, 4.01], [7.28, 1.72, 5.45], [7.41, 8.25, 8.82], [10.11, 9.99, 0.07], [2.59, 5.94, 5.88], [2.63, 0.51, 9.17], [4.57, 0.47, 3.73], [9.55, 2.88, 2.04], [3.81, 7.96, 8.54], [2.64, 8.72, 0.91], [4.19, 3.71, 8.16], [1.78, 4.95, 10.48], [2.0, 2.54, 6.0]]}}, "density": {"method": "The volume that VASP's r²SCAN+rVV10 gave after the learned potential's quench.", "known_error": "It was 4% from the measured density (root mean square) in 45 oxide glasses and dense films.", "g_per_cm3": 5.89}, "thermal_conductivity": {"method": "Calculated by the harmonic theory of Allen and Feldman, in r²SCAN+rVV10 without spin, by our plane-wave PAW DFT code. That relaxed the cell's atoms again at its volume, to 0.003 eV/Å, and found its force constants by perturbation theory, at 500 eV and Γ. They were interpolated to 4×4×4 wavevectors, with the long-ranged forces of the Born charges. A mode's diffusivity sums its couplings to the others by the heat flux, and we gave that sum's delta function a Gaussian's standard deviation of 1.2 meV, which is four spacings of the lower half of the modes. The modes have Bose–Einstein statistics, and the structure is frozen at every temperature. Anharmonicity, the long free paths of sound waves, any electrons' heat and a film's interfaces are left out.", "known_error": "It usually reads low, and it failed its check on films. For about 55 bulk oxide glasses at room temperature, it gave a median 0.8 of the measured value, and 0.65 to 1.1 for eight in ten. About a quarter of those were measured as diffusivities, which we multiplied by our own heat capacities. For 19 oxide and nitride films the median was 0.8 too, but that range was 0.5 to 1.6, and it predicted the changes between one laboratory's films no better than assuming none. In–Zn and In–Ga–Zn oxides read 0.45 to 0.75, and no oxide of Hf or Zr could be checked. Other temperatures are nearly unchecked, and the cold values can be much lower still, as Si₃N₄'s was at 100 K.", "at_300_k_w_per_m_k": 1.06, "along_x_y_and_z_at_300_k_w_per_m_k": [1.04, 1.07, 1.05], "by_temperature_w_per_m_k": {"100 K": 0.478, "150 K": 0.699, "200 K": 0.861, "250 K": 0.976, "300 K": 1.06, "400 K": 1.16, "500 K": 1.21, "600 K": 1.25}}, "dielectric_response": {"method": "Perturbation theory in r²SCAN+rVV10 by our DFT code, on a shifted 2×2×2 mesh, with the ions' part from the harmonic modes at Γ. One soft mode can dominate that part in a cell.", "known_error": "These weren't themselves checked against measurements. In 356 oxide cells both constants were a median 2% above those of a method in VASP, whose static constant erred by about 25% against measured oxides. That one was 1.6 to 1.8 times too high for five of nine films with much La or Zr, and only 0.4 to 0.6 of the four highest measured constants, those of Nb₂O₅, SrTa₂O₆, LaLuO₃ and a bismuth borate.", "electronic_dielectric_constant": 5.03, "static_dielectric_constant": 25.3, "mean_born_charges_e": {"Hf": 5.17, "O": -2.61, "Ti": 4.99, "Zr": 5.31}}, "notes_on_the_results": {"remarks": ["1 of the 6 melts showed Bragg peaks at first, and ended amorphous only when cooled again, faster."]}, "run_times": ["r²SCAN+rVV10 relaxation, perturbation theory with a field and Allen–Feldman sums in our DFT code (99 atoms): 596 s on 16 vCPUs (AMD EPYC)."]}